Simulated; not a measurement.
{"formula": "La2CuZn", "space_group": "Fm-3m", "property": "relaxed structure and formation energy", "method": {"name": "r²SCAN", "program": "dft", "known_error": "On alloys and other crystals with few anions or none in our tests, it missed measured formation enthalpies by 0.05 eV per atom and volumes by 1.5% on average. Its competing phases and elements may have used any of our builds. Put on one zero, their energies agreed within 0.13 meV per atom in nine of ten, but about one magnetic run in fifty ended in another state."}, "notes": ["A learned potential took the relaxation's first steps, and DFT finished it. No distortion of lower symmetry was looked for, except any that an order of spins or orbitals brings, so the crystal may be unstable against one.", "The hull is built from a list of measured and predicted phases of these elements, in the same method. Most of those were relaxed by a learned potential and then loosely by DFT, which in a few left the potential's cell as it was.", "In our tests the cohesive energies of 22 transition metals missed by 0.4 eV per atom on average, and a compound carries its elements' errors in proportion.", "The states at the Fermi level are averaged over about 0.1 eV.", "The formation energy is relative to double hcp La, fcc Cu and hcp Zn."], "caution": "Some of these results are doubtful; see the notes after them.", "values": {"formation_energy_eV_per_atom": -0.202, "energy_above_hull_meV_per_atom": 43, "cohesive_energy_eV_per_atom": 3.51, "band_gap_eV": 0.0, "states_at_fermi_level_per_eV_per_atom": 1.01, "unenhanced_sommerfeld_coefficient_mJ_per_K2_per_mol_of_atoms": 2.39, "density_g_per_cm3": 6.63, "volume_Å3_per_atom": 25.45, "magnetic_order": "none", "dimensions_of_bonding": 3, "is_polar": false, "nearest_neighbours_Å": {"La–Cu": 3.21, "La–Zn": 3.21}, "neighbours": {"La": "4 Zn at 3.21 Å, 4 Cu at 3.21 Å and 6 La at 3.71 Å", "Cu": "8 La at 3.21 Å [cube]", "Zn": "8 La at 3.21 Å [cube]"}, "shortest_distances_of_other_pairs_Å": {"Cu–Zn": 3.71}, "lowest_mixture_of_other_formulas": [{"formula": "LaCu2", "space_group": "P6/mmm", "share_of_atoms": 0.375, "formation_energy_eV_per_atom": -0.195, "structure_is_from": "the Materials Project"}, {"formula": "La2Zn", "space_group": "I4/mmm", "share_of_atoms": 0.375, "formation_energy_eV_per_atom": -0.242, "structure_is_by_analogy": true}, {"formula": "LaZn", "space_group": "Pm-3m", "share_of_atoms": 0.25, "formation_energy_eV_per_atom": -0.329, "structure_is_from": "the Materials Project"}], "energy_above_that_mixture_meV_per_atom": 43}, "structure": {"cell": {"a": 7.412}, "sites": [["La", "8c", 0.25, 0.25, 0.25], ["Cu", "4a", 0, 0, 0], ["Zn", "4b", 0.5, 0.5, 0.5]], "relaxed_in": "r²SCAN", "before_relaxation": {"source": "a calculated one from the Alexandria database", "space_group": "Fm-3m", "cell": {"a": 7.438}, "sites": [["La", "8c", 0.25, 0.25, 0.25], ["Cu", "4a", 0, 0, 0], ["Zn", "4b", 0.5, 0.5, 0.5]]}}, "notes_on_the_results": {"notes": ["Another structure of this formula, one built by analogy with a form of Tb₂CuZn, in space group P4/mmm, lies 12 meV per atom below the crystal. That structure has a formation energy of −0.215 eV per atom and 25.4 Å³ per atom, and is listed with 4 atoms in its primitive cell. On its own mesh of k-points, that structure's gap is zero in r²SCAN.", "The relaxed crystal is itself among the listed phases, one built by analogy.", "No lower state came from starting with parallel or opposed spins."]}, "run_times": {"relaxation_and_ground_state": ["The learned potential PET-MAD, first guess at the structure, which DFT may not use (4 atoms): 13 s on 4 vCPUs (AMD EPYC).", "r²SCAN single point, 12 runs: from 6 s (4 atoms, 7×7×7 k-mesh, light settings) to 30 s (8 atoms, 216 k-points, spin-polarised, light settings) on 4 vCPUs (Intel Xeon), summing to 2.9 min.", "r²SCAN relaxation, 2 runs (4 atoms, 4 steps): 10 s (7×7×7 k-mesh) and 25 s (13×13×13 k-mesh) on 4 vCPUs (Intel Xeon).", "r²SCAN single point with band energies (4 atoms, 432 k-points, bands at 83 k-points): 9 s on 4 vCPUs (Intel Xeon).", "Together these used 15 vCPU-minutes."]}}